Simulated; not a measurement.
{"formula": "TlBeSbCl6", "space_group": "P3", "property": "effective masses", "method": {"name": "r²SCAN+rVV10 without spin–orbit coupling or phonons, as the bare bands' conductivity masses, averaged over each edge's carriers at 300 K", "program": "The DFT code and BoltzTraP2 26.3.1"}, "notes": ["A carrier's mass is the harmonic mean over directions.", "The distance to the next band is the least at one k-point, among the states within 0.1 eV of the edge.", "Spin–orbit coupling on its heavy atoms can change the masses markedly.", "Coordinates of k are in the reciprocal axes of the conventional cell.", "The remaining notes are on the crystal's structure and ground state.", "Without spin–orbit coupling, the gap in r²SCAN+rVV10 of a halide of Tl or Pb is typically about 10% too narrow.", "With spin–orbit coupling a gap in r²SCAN+rVV10 is usually too narrow, so it needn't be nearer the real one than the gap without."], "caution": "Some of these results are doubtful; see the notes after them.", "structure": {"cell": {"a": 6.83, "c": 6.111}, "sites": [["Tl", "1a", 0, 0, 0], ["Be", "1b", "1/3", "2/3", 0.4014], ["Sb", "1c", "2/3", "1/3", 0.6593], ["Cl", "3d", 0.111, 0.7634, 0.3984], ["Cl", "3d", 0.4632, 0.0063, 0.8853]], "relaxed_in": "r²SCAN+rVV10", "starting_structure": "a calculated one from the Alexandria database"}, "values": {"electron_mass_mₑ": 2.1, "electron_masses_by_direction_mₑ": {"in the ab plane": 2.5, "along c": 1.6}, "electron_density_of_states_mass_mₑ": 6.0, "effective_density_of_conduction_states_at_300_K_per_cm3": 3.7e+20, "conduction_bottom_at": "near k = (0.33, 0.33, 0.11)", "distance_to_the_next_conduction_band_eV": 0.33, "hole_mass_mₑ": 6.0, "hole_masses_by_direction_mₑ": {"in the ab plane": 7.7, "along c": 4.2}, "hole_density_of_states_mass_mₑ": 8.7, "effective_density_of_valence_states_at_300_K_per_cm3": 6.4e+20, "valence_top_at": "Γ", "distance_to_the_next_valence_band_eV": 0.12}, "ground_state": {"method": "r²SCAN+rVV10", "program": "dft", "energy_above_hull_meV_per_atom": 56, "magnetic_order": "none"}, "notes_on_the_results": {"notes": ["HSE06 puts the valence top near k = (0.67, −0.33, 0.07), so the holes' masses may differ from these.", "The remaining notes are on the crystal's structure and ground state.", "The crystal's relaxation moved far from the starting structure."], "on_the_method": {"known_error": "We have no test on bands as narrow as its holes', whose masses depend strongly on the functional, and whose real carriers often hop as small polarons."}}, "run_times": {"this_property": ["r²SCAN+rVV10 single point with band energies, 2 runs (9 atoms, 4×4×4 k-mesh): 12 s (bands at 1 k-point) and 29 s (bands at 50 k-points) on 4 vCPUs (Intel Xeon).", "r²SCAN+rVV10 single point with band energies, 4 runs (9 atoms, 4×4×4 k-mesh): from 5 s (bands at 159 k-points) to 18 s (bands at 320 k-points) on 16 vCPUs, summing to 42 s.", "BoltzTraP2, band interpolation and Boltzmann transport (9 atoms, 6 bands, 458 irreducible k-points): 10 s on 4 vCPUs (AMD EPYC).", "Together these used 15 vCPU-minutes."]}}